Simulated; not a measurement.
{"formula": "SrAu4Ga2Sn", "space_group": "R-3m", "property": "Bader charges", "method": {"name": "r²SCAN, with Bader's analysis of the density", "program": "our DFT code", "known_error": "In our tests on over 100 crystals, our DFT code's and VASP's mean charges of an element differed by 0.01 e in the median, and by about 0.3 e at most, in perchlorates, where our DFT code's match a calculation with all the electrons."}, "notes": ["Sites are numbered by element in the order of the structure's list, and are given only where an element's atoms differ by 0.05 e or more.", "A Bader charge is not an oxidation state: in a salt it's usually smaller, and in an alloy it also counts how the atoms share the space.", "Our own script averages the atoms' charges, and gives any maximum of the density on a bond between two like atoms of a non-metal or metalloid to those atoms.", "Electrons between the atoms, as in an electride, count as an atom's unless the density has a maximum there.", "The values leave out spin–orbit coupling."], "structure": {"cell": {"a": 4.364, "c": 31.548}, "sites": [["Sr", "3a", 0, 0, 0], ["Au", "6c", 0, 0, 0.1209], ["Au", "6c", 0, 0, 0.3998], ["Ga", "6c", 0, 0, 0.2527], ["Sn", "3b", 0, 0, 0.5]], "relaxed_in": "r²SCAN", "starting_structure": "a calculated one from the Alexandria database"}, "values": {"mean_charges_e": {"Sr": 1.45, "Au": -0.81, "Ga": 0.56, "Sn": 0.67}, "charges_of_unlike_sites_e": {"Au1": -0.61, "Au2": -1.01}, "mean_basin_volumes_Å3": {"Sr": 19.4, "Au": 25.5, "Ga": 15.8, "Sn": 20.3}}, "ground_state": {"method": "r²SCAN", "program": "our DFT code", "energy_above_hull_meV_per_atom": 92, "magnetic_order": "none"}, "run_times": {"this_property": ["Our DFT code, r²SCAN single point with Bader charges (8 atoms, 675 k-points): 27 s on 4 vCPUs (AMD EPYC)."]}}